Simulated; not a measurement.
{"formula": "Li3Pb2USe6", "space_group": "C2/m", "property": "effective masses", "method": {"name": "r²SCAN+rVV10 without spin–orbit coupling or phonons, as the bare bands' conductivity masses, averaged over each edge's carriers at 300 K", "program": "The DFT code and BoltzTraP2 26.3.1"}, "notes": ["A carrier's mass is the harmonic mean over directions.", "The distance to the next band is the least at one k-point, among the states within 0.1 eV of the edge.", "The moments are held in their order, which a real crystal may have lost at 300 K. Another order, even of nearly the same energy, can halve or double a heavy mass.", "In reality an actinide's 5f bands are much changed by spin–orbit coupling and by correlation, which are left out, so the figures for any edge that is made of them are only a rough guide.", "The remaining notes are on the crystal's structure and ground state.", "A partly filled 5f shell has several states in r²SCAN, and a calculation can end in one that is up to 0.1 eV per atom above the lowest, with another gap and another ranking of the magnetic orders.", "The ground state's moments on uranium are the spins alone, without the orbital moments that spin–orbit coupling brings. The real moments on uranium, and their order, may be quite different, or they may vanish.", "r²SCAN puts the filled 5f levels of uranium too high and the empty ones too low, so the real gap may be much wider than r²SCAN's.", "With spin–orbit coupling a gap in r²SCAN+rVV10 is usually too narrow, so it needn't be nearer the real one than the gap without.", "r²SCAN+rVV10 can choose the wrong magnetic order, or give one to a crystal that really has none."], "caution": "Some of these results are doubtful; see the notes after them.", "values": {"electron_mass_mₑ": 13, "electron_masses_by_direction_mₑ": {"along a": 9.0, "along b": 11, "normal to the ab plane": 41}, "electron_density_of_states_mass_mₑ": 14, "effective_density_of_conduction_states_at_300_K_per_cm3": 1.3e+21, "distance_to_the_next_conduction_band_of_its_spin_eV": 0.0, "hole_mass_mₑ": 0.54, "hole_masses_by_direction_mₑ": {"at 8° from a": 0.27, "along b": 0.84, "at 8° from the normal to the ab plane": 1.5}, "hole_density_of_states_mass_mₑ": 0.7, "effective_density_of_valence_states_at_300_K_per_cm3": 1.5e+19, "distance_to_the_next_valence_band_of_its_spin_eV": 0.23}, "structure": {"cell": {"a": 7.249, "b": 12.706, "c": 6.807, "beta": 110.42}, "sites": [["Li", "2a", 0, 0, 0], ["Li", "4g", 0, 0.3472, 0], ["Pb", "4h", 0, 0.1698, 0.5], ["U", "2d", 0, 0.5, 0.5], ["Se", "4i", 0.2728, 0, 0.7498], ["Se", "8j", 0.2376, 0.3483, 0.7629]], "relaxed_in": "r²SCAN+rVV10", "starting_structure": "a calculated one from the Alexandria database"}, "ground_state": {"method": "r²SCAN+rVV10", "program": "dft", "energy_above_hull_meV_per_atom": 8, "magnetic_order": "antiferromagnetic"}, "notes_on_the_results": {"notes": ["The magnetic cell is twice as large as the crystal's primitive cell. That folds the bands, so the next band can be the same one, brought from another wavevector.", "The remaining notes are on the crystal's structure and ground state.", "The ground state's band edges weren't searched for again with spin–orbit coupling, so its gap with that may be too wide."], "on_the_method": {"known_error": "We have no test on magnets or on bands as narrow as its electrons', whose masses depend strongly on the functional, and whose real carriers often hop as small polarons."}}, "run_times": {"this_property": ["r²SCAN+rVV10 single point with band energies, 6 runs (24 atoms, 75 k-points, spin-polarised): from 73 s (bands at 259 k-points) to 3.0 min (bands at 320 k-points) on 16 vCPUs, summing to 12 min.", "BoltzTraP2, band interpolation and Boltzmann transport (24 atoms, 22 bands, 599 irreducible k-points): 35 s on 4 vCPUs (AMD EPYC).", "Together these used 3.2 vCPU-hours."]}}